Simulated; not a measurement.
{"formula": "GeO2", "space_group": "P4_2/mnm", "property": "point defect", "of": {"defect": "Si on Ge's site"}, "method": {"name": "r²SCAN supercell at one k-point, searched from several starting structures in PBEsol, corrected for its size, and set against HSE06's band edges", "program": "VASP 6.6.1, with our DFT code for the band edges and the permittivity, and pydefect 0.10.1 for the correction", "known_error": "This sort of defect wasn't checked systematically, but donors' levels deeper than 0.1 eV were 0.4 eV from measured ones on average, and anion vacancies' 0.6 eV, and localised holes were up to 0.8 eV too deep; formation energies were 0.5 eV off for Schottky and Frenkel pairs, nearly all in halides, and a like calculation of neutral oxygen vacancies was 0.8 eV off."}, "notes": ["Charges from +2 to −2 were calculated, in a supercell of 96 atoms whose images lie 10.5 Å apart. There, at one mean-value k-point, away from Γ, VASP relaxed 13 defect structures with PBEsol, and then, with r²SCAN, the best at each charge that the defect held. A relaxation stops, often at its first step in the second functional, once it is predicted to gain under 4 meV more in the first or 8 meV in the second, and that gain is counted. One that runs out of steps may have up to 50 meV left. The size correction (after Kumagai and Oba) uses a static permittivity of 10.4 to 14.1 by axis.", "O₂ is taken as no richer than at 1000 K and 1 bar, and all else is at 0 K.", "An electron that might trap itself beside it wasn't sought. Only the nearest neighbours are listed, so longer bonds may be left out. HSE06 often makes so wide a gap too narrow, by a few tenths of an eV or, in the widest, by over 2 eV, so levels may lie further from one edge or both than is given, and one just inside the true gap may be missed. The edges' error also passes into the formation energies of charged states, and of those with a shallow or localised carrier.", "The remaining notes are on the crystal's structure and ground state.", "The gap in r²SCAN is typically 20 to 30% too narrow, by our tests."], "values": {"host_band_gap_eV": 3.73, "stable_charges": [1, 0], "transition_levels": [{"charges": "+1/0", "above_valence_band_eV": 0.21, "below_conduction_band_eV": 3.52, "kind": "hole localised at the defect"}], "formation_energy_with_fermi_level_at_valence_band_top_eV": {"+1": 0.4, "0": 0.61}, "formation_energy_with_fermi_level_in_mid_gap_eV": 0.61, "growth_for_these_energies": {"favours_the_defect": "most", "chemical_potentials_from_elements_at_0_K_eV": {"Si": -3.61, "Ge": 0.0}, "in_equilibrium_with": ["solid SiO₂ from the Materials Project"]}, "unpaired_electrons": {"+1": 1, "0": 0}, "capture_of_a_carrier": {"charge_before": 1, "captures": "electron", "zero_phonon_line_eV": 3.52, "relaxation_energy_eV": 0.79, "mean_phonon_energy_meV": 74, "huang_rhys_factor": 10.6, "classical_barrier_to_nonradiative_capture_eV": 2.35, "emission_peak_if_radiative_eV": 2.73, "emission_width_at_300_K_eV": 0.6}}, "structure": {"cell": {"a": 4.411, "c": 2.87}, "sites": [["Ge", "2a", 0, 0, 0], ["O", "4f", 0.306, 0.306, 0]], "relaxed_in": "r²SCAN", "starting_structure": "a calculated one from the Materials Project"}, "ground_state": {"method": "r²SCAN", "program": "our DFT code", "energy_above_hull_meV_per_atom": 0, "magnetic_order": "none"}, "notes_on_the_results": {"notes": ["Aligned by the mean electrostatic potential, HSE06's valence-band top lies 0.93 eV below r²SCAN's, and its conduction-band bottom 0.32 eV above r²SCAN's, whose gap is 2.48 eV with the supercell's settings. Unless it is said below, a deep level stays put while those edges move, so its depth changes by that edge's shift.", "At the level (+1/0) the hole is localised on a single O (one with 2 Ge and 1 Si neighbours). Its energy is taken from the orbital that it empties, in the distorted cell with that orbital filled, since r²SCAN would spread it out, and moves with the valence-band top from r²SCAN to HSE06.", "At a charge of 0, it has 6 O at 1.79 to 1.84 Å, where Ge had 6 O at 1.88 to 1.91 Å. At a charge of +1 the defect has the localised hole. 57% of its orbital is on one O. The O's bond to Si, of 1.83 Å, lengthens by 0.08 Å, and its 2 bonds to Ge, of 1.90 Å, lengthen by 0.08 Å.", "At a charge of +1 the defect can capture an electron from the conduction-band bottom, which frees 3.52 eV. The atoms then move, by 1.2 amu^½ Å in mass-weighted distance, and give 0.79 eV to phonons, so the emission peaks at 2.73 eV. Of that relaxation, 0.33 eV is the correction for the cell's size, mostly for the ions' polarisation beyond it. The motion and its forces are only those within the cell. By the forces that set off that motion, the phonons' mean energy is 74 meV, and so the Huang–Rhys factor is 11. That makes the band 0.57 eV wide at half its height in the cold, and 0.60 eV at 300 K. The two states' parabolas cross 2.3 eV up, which is the classical barrier to capture without light. Any error in HSE06's gap passes into these energies. Stiff modes rule the phonons' mean energy, so the Huang–Rhys factor is a lower bound. In our tests in GaN, this method's emission peaks were 0.15 to 0.9 eV too low.", "The remaining notes are on the crystal's structure and ground state.", "The crystal's relaxation began in space group Pnnm with 6 atoms in the primitive cell, and ended within 0.03 Å of the higher symmetry of space group P4_2/mnm."]}, "run_times": {"this_property": ["Our DFT code, r²SCAN single point (6 atoms, 160 k-points): 4 s on 4 vCPUs (AMD EPYC).", "Our DFT code, HSE06 single point (6 atoms, 200 k-points): 8 s on 16 vCPUs (AMD EPYC).", "Our DFT code, r²SCAN single point with band energies (6 atoms, 490 k-points, bands at 4 k-points): 6 s on 4 vCPUs (AMD EPYC).", "Our DFT code, r²SCAN DFPT Γ-point phonons, permittivity and Born charges with their ground state (6 atoms, 250 k-points, further k-points of its own for the field's response): 23 s on 4 vCPUs (AMD EPYC).", "pydefect, finite-size charge corrections, 17 runs: 2 to 4 s each on 4 vCPUs (AMD EPYC), summing to 51 s.", "Its runs, timed or not, include those on the perfect crystal, and any on an element, but not those behind its hull of competing phases."]}}